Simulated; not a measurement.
{"film": "amorphous SnO₂", "guest": "Au", "charge": "+1", "method": "Plane-wave PAW DFT in our DFT code, at Γ, in fixed periodic cells with one added atom of the guest. Many starts were proposed by a learned potential, and r²SCAN found every structure here, with a cutoff of 330 eV, coarse grids and a held total spin. Energies are single points at those structures, with a free spin and the program's search for lower electronic states, in r²SCAN, r²SCAN+rVV10 and PBEsol at 570 eV, and in HSE06 and DD-PBE0 at 510 eV. (The cutoffs are smooth, and the program's warnings quote their upper ends, 10% higher.) Another method may prefer another site, spin or path than r²SCAN's. DD-PBE0 is PBE0 with 1/ε∞ of exact exchange, here 0.23. A full shell with a wide gap was tested for a magnetic state only in r²SCAN. There is no spin–orbit coupling, and no thermal or zero-point term. A cell's highest filled and lowest empty Kohn–Sham levels are given where they lie at the guest, shifted for its images, which can put them outside the gap.", "cells": "The film is modelled by 6 periodic cells, with no surface, which were chosen from 8 for a low energy and a wide gap. First the learned potential PET-MAD-S 1.6 quenched them from the melt at a median rate of about 60 K/ps, with springs to keep hot anions from pairing. r²SCAN, in an earlier build of our DFT code, then aged each by keeping whichever of over 100 local disturbances lowered it, and r²SCAN+rVV10 relaxed it to zero stress. This record uses 2 of them.", "check_against_measurements": "This film and charge haven't been checked. In the method's main check, which it missed, singly charged ions' barriers in SiO₂ and As₂Se₃ were about a quarter too low. Six looser comparisons were from 56% too low to 31% too high, and four disputed or doubtful measurements were missed by factors of 2 to 9.", "known_errors": "Cells' barriers scatter by a median 21% of their mean. A missed chain leaves a barrier too high, and a missed site too low. Searched twice as hard from another seed, 11 barriers under 2.8 eV moved by a mean of 7% (37% at worst). Higher ones are usually too high: 11 moved by a mean of 12% (39% at worst), mostly downwards. The RPA, at r²SCAN's structures, differed from 113 full shells' barriers by a mean of 4%, and VASP's r²SCAN from 14 barriers by 1%. In cells four times as large, 9 barriers at charge +1 moved by a mean of 1.4%, and 3 other saddles weren't found again. Real films have rarer and deeper traps, and other defects, than a few small cells do.", "film_alone": {"atoms_in_a_cell": {"O": 70, "Sn": 35}, "density_g_per_cm3": 6.86, "r²SCAN_permittivity_at_Γ_as_a_median_of_three_cells": {"static": 14.66, "optical": 4.26}, "gap_at_Γ_eV": {"r²SCAN": 1.22, "r²SCAN+rVV10": 1.19, "PBEsol": 0.62, "HSE06": 2.26, "DD-PBE0": 2.8}}, "definitions": "A cell's barrier is the highest top on the lowest chain of hops found that takes the guest from its lowest site to a site at least 10 Å away, and counts from the lowest site. The search, in r²SCAN, pulled the guest from the low sites in many directions, ran elastic bands between some of them, converged the saddles that mattered, and relaxed to both sides of each. The other methods were run only at the first site and r²SCAN's one or two highest tops, so they can miss their own highest. It's that atom's own barrier, with no field and no other defect. The charge is the whole cell's, and the barrier has no correction for its images. The film's strain energy is that of its atoms as they stand, with the guest taken away, over the untouched film. Its lasting change compares the last site with the first, each emptied and relaxed. Two of the film's atoms count as bonded up to 0.33 Å over their covalent radii's sum, unless both are Si, Ge, B or P and they share two or more N, O or C neighbours. A bond is listed as broken or made only if their distance also changes by over 0.5 Å, and a metal's contacts with metals, Si or Ge aren't listed.", "methods_spread_percent_of_r²SCAN's": 7, "methods_agree_on_the_cells'_order": true, "rates": {"about": "log₁₀ of the rate a second of such a move, from each method's mean barrier, with an assumed prefactor of 10¹³ a second, no field, and the film and the charge unchanged. An error of 0.2 eV is 1.5 powers of ten at 400 °C.", "100 °C": {"r²SCAN": -23.2, "r²SCAN+rVV10": -23.3, "PBEsol": -21.2, "HSE06": -23.6, "DD-PBE0": -23.5, "r²SCAN's_slowest_and_fastest_cells": [-24.3, -22.3]}, "400 °C": {"r²SCAN": -7.1, "r²SCAN+rVV10": -7.1, "PBEsol": -5.9, "HSE06": -7.3, "DD-PBE0": -7.2, "r²SCAN's_slowest_and_fastest_cells": [-7.7, -6.5]}}, "by_cell": {"cell 1": {"search": "8 paths that a learned potential proposed, 218 pulls and 12 bands met 119 sites and 34 converged saddles, in 7,724 force calls, of which the last 3,925 gained little or nothing.", "r²SCAN": {"lowest_site": {"film's_bonds_changed": "none", "neighbours_Å": "O 1.99, O 2.02", "guest's_Bader_charge_e": 0.49, "cell's_moment_μB": 0, "film's_strain_energy_eV": 0.98}, "highest_top": {"distance_from_the_lowest_site_Å": 6.0, "film's_bonds_changed_since_then": {"broken": {"Sn–O": 3}, "made": {"Sn–O": 1}}, "guest's_Bader_charge_e": 0.52, "cell's_moment_μB": 0, "highest_filled_level": {"over_the_film's_valence_edge_eV": 0.41, "share_on_the_guest": 0.41}, "film's_strain_energy_eV": 2.55, "atoms_within_3.6_Å_of_the_guest_xyz": "O -0.97 0.41 -1.71; O 1.34 -1.49 0.86; O -2.26 -0.02 0.81; Sn 1.16 -1.60 -1.40; O 2.33 0.85 0.08; O 0.23 1.20 2.44; O -1.11 2.60 0.07; Sn -1.73 1.61 1.79; Sn 1.11 -0.67 2.77; O -0.65 -2.32 -1.99; Sn -1.84 2.26 -1.84; O 1.56 -0.56 -3.06; Sn -2.23 -0.96 -2.53"}, "hops": [{"top_eV": 2.08, "neighbours_at_the_top_Å": "O 2.13, O 2.30, O 2.56, O 2.60, Sn 2.73", "next_site_eV": 1.16, "neighbours_there_Å": "O 1.99, O 2.00, Sn 2.48, O 2.52, O 2.53", "guest_moves_Å": 5.5, "film's_largest_move_Å": 0.8, "lesser_sites_passed": 6}, {"top_eV": 2.76, "next_site_eV": 1.53, "neighbours_there_Å": "O 1.98, O 2.00, O 2.51, O 2.53, Sn 2.65", "guest_moves_Å": 2.8, "film's_largest_move_Å": 1.9, "lesser_sites_passed": 4}, {"top_eV": 1.92, "neighbours_at_the_top_Å": "O 2.07, O 2.17, O 2.29, O 2.54", "next_site_eV": 1.36, "neighbours_there_Å": "O 2.01, O 2.07, O 2.43", "guest_moves_Å": 1.1, "film's_largest_move_Å": 0.7}, {"top_eV": 2.1, "neighbours_at_the_top_Å": "O 2.11, O 2.26, O 2.35, Sn 2.57", "next_site_eV": 0.84, "neighbours_there_Å": "O 1.94, O 2.09, O 2.39, Sn 2.60", "guest_moves_Å": 1.9, "film's_largest_move_Å": 1.3, "lesser_sites_passed": 2}, {"top_eV": 2.3, "neighbours_at_the_top_Å": "O 1.97, O 2.50, Sn 2.53, O 2.55, O 2.59, O 2.60", "next_site_eV": 1.95, "neighbours_there_Å": "O 1.94, O 2.19, O 2.30, Sn 2.48, O 2.57", "guest_moves_Å": 1.5, "film's_largest_move_Å": 1.1, "lesser_sites_passed": 1}, {"top_eV": 2.67, "next_site_eV": 2.13, "neighbours_there_Å": "O 1.95, O 2.02, O 2.33, Sn 2.55", "guest_moves_Å": 1.4, "film's_largest_move_Å": 1.6}], "film's_bonds_changed_at_the_end": {"broken": {"Sn–O": 8}, "made": {"Sn–O": 8}}, "lasting_change_in_the_film_eV": 0.0}}}, "run_times": ["further relaxations at one charge, in r²SCAN at the searches' cutoff, in our DFT code, 2 runs (106 atoms): 70 to 77 s each on one H100.", "a stretch of the search for hops, in r²SCAN at the searches' cutoff, in our DFT code, 7 runs (106 atoms): 362 to 1,115 s each on one H100.", "searches for saddles and their ends with a learned potential, and not DFT, 6 runs (106 atoms): 282 to 566 s each on one shared H100.", "saddles from proposed paths, in r²SCAN at the searches' cutoff, in our DFT code, 3 runs (106 atoms): 65 to 214 s each on one H100.", "bands that could complete a lower chain, in r²SCAN at the searches' cutoff, in our DFT code, 3 runs (106 atoms): 35 to 57 s each on one H100.", "single points in r²SCAN, with the search for lower states, in our DFT code, 7 runs (105 to 106 atoms): 55 to 1,094 s each on 8 vCPUs (AMD EPYC 9755).", "single points in r²SCAN, then r²SCAN+rVV10, then PBEsol, with the search for lower states, in our DFT code, 6 runs (106 atoms): 211 to 701 s each on 8 vCPUs (AMD EPYC 9755).", "single points in HSE06, then DD-PBE0, with the search for lower states, in our DFT code, 6 runs (106 atoms): 29 to 42 s each on one H100.", "relaxations of the film with the guest taken out, in r²SCAN at the searches' cutoff, in our DFT code, 3 runs (105 atoms): 218 to 454 s each on 4 vCPUs (AMD EPYC 9755)."]}